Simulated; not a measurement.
{"formula": "ScGa2Al3", "space_group": "C2/c", "property": "electric field gradients and quadrupole couplings", "method": {"name": "r²SCAN", "program": "dft", "known_error": "In our tests on 74 crystals, 83 quadrupole couplings of various elements lay typically 10% from the measured ones, and within 25% four times in five, though small ones can be far off."}, "notes": ["The gradients are for atoms at rest. Vzz is the tensor's principal value of largest size. A coupling is the size of eQVzz/h, for the isotope's tabulated quadrupole moment Q (Stone, IAEA, INDC(NDS)-0833, 2021). A site's number counts its element's sites in the structure's order."], "caution": "Some of these results are doubtful; see the notes after them.", "structure": {"cell": {"a": 5.689, "b": 9.18, "c": 7.792, "beta": 90.55}, "sites": [["Sc", "4e", 0, 0.1175, 0.25], ["Ga", "8f", 0.2473, 0.3728, 0.4185], ["Al", "4e", 0, 0.6164, 0.25], ["Al", "8f", 0.2395, 0.3726, 0.0854]], "relaxed_in": "r²SCAN", "starting_structure": "a calculated one from the Alexandria database"}, "values": {"sites": {"Sc": {"Vzz_1e21_V_per_m2": -1.26, "asymmetry": 0.56, "isotope": "45Sc", "quadrupole_coupling_size_MHz": 6.71, "highest_NQR_line_MHz": 1.39}, "Ga": {"Vzz_1e21_V_per_m2": 4.43, "asymmetry": 0.81, "isotope": "69Ga", "quadrupole_coupling_size_MHz": 18.3, "highest_NQR_line_MHz": 10.1}, "Al1": {"Vzz_1e21_V_per_m2": -2.3, "asymmetry": 0.3, "Vzz_axis": "towards a neighbouring Sc", "isotope": "27Al", "quadrupole_coupling_size_MHz": 8.16, "highest_NQR_line_MHz": 2.41}, "Al2": {"Vzz_1e21_V_per_m2": 1.68, "asymmetry": 0.36, "Vzz_axis": "at 69° to its shortest bond (to Ga)", "isotope": "27Al", "quadrupole_coupling_size_MHz": 5.95, "highest_NQR_line_MHz": 1.74}}}, "ground_state": {"method": "r²SCAN", "program": "dft", "energy_above_hull_meV_per_atom": 71, "magnetic_order": "none"}, "notes_on_the_results": {"notes": ["By Löwdin's projections, Al1's p orbital along the axis of Vzz holds 0.73 electrons, and the two across it 0.57 each on average; Al2's p orbital along the axis of Vzz holds 0.63 electrons, and the two across it 0.74 each on average. These counts move charge from anions to cations, so they compare only between sites with like neighbours, and to about 0.03 electron. In our tests an imbalance of under 0.2 electron followed the gradient poorly.", "At Sc and Ga, a coarser mesh of k-points may change the gradient by up to a quarter, or by 0.04 × 10²¹ V/m² where it is small.", "Where the asymmetry is near 1, Vzz's sign and axis say little."]}, "run_times": {"this_property": ["r²SCAN single point with electric field gradients, 2 runs (12 atoms): 7 s (420 k-points) and 16 s (968 k-points) on 16 vCPUs (AMD EPYC).", "r²SCAN single point (12 atoms, 420 k-points): 12 s on 16 vCPUs (AMD EPYC).", "Together these used 9.3 vCPU-minutes."]}}